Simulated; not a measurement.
{"formula": "Sr3Pd2Ag3", "space_group": "Cmcm", "property": "plasma frequency and Fermi velocity", "method": {"name": "r²SCAN", "program": "The DFT code and BoltzTraP2 26.3.1", "known_error": "In our tests on 28 metals, its plasma frequencies missed the measured ones by 13% in the median and were mostly too high, most of all in the magnets Fe and FeSn, at 1.7 and 2.6 times the measured."}, "notes": ["BoltzTraP2 interpolated the bands from 1725 irreducible k-points. The sums over the Fermi surface are at 300 K, without spin–orbit coupling. The plasma frequency is Drude's, unscreened. All electrons are taken to have one mean free path λ, which isn't calculated. Correlations that make electrons heavier are left out."], "structure": {"cell": {"a": 4.607, "b": 11.13, "c": 16.101}, "sites": [["Sr", "4c", 0, 0.122, 0.25], ["Sr", "8f", 0, 0.3995, 0.0982], ["Pd", "8f", 0, 0.3024, 0.6078], ["Ag", "4c", 0, 0.8297, 0.25], ["Ag", "8f", 0, 0.1122, 0.0406]], "relaxed_in": "r²SCAN", "starting_structure": "a calculated one from the Alexandria database"}, "values": {"plasma_frequency_eV": 3.14, "rms_fermi_velocity_1e5_m_per_s": 5.23, "resistivity_times_mean_free_path_1e-16_ohm_m2": 28.3, "lowest_plasma_frequency_eV": 2.78, "highest_plasma_frequency_eV": 3.59, "resistivity_times_mean_free_path_along_best_axis_1e-16_ohm_m2": 25.3, "resistivity_times_mean_free_path_along_worst_axis_1e-16_ohm_m2": 32.4}, "ground_state": {"method": "r²SCAN", "program": "dft", "energy_above_hull_meV_per_atom": 48, "magnetic_order": "none"}, "notes_on_the_results": {"notes": ["The plasma frequency is 3.59 eV along c, 2.99 along a and 2.78 along b, with a root mean square of 3.14. On their own k-mesh, these sums have 0.36 states per eV and atom at the Fermi level.", "The resistivity times λ is 25.3 × 10⁻¹⁶ Ω m² along c, 28.2 along a and 32.4 along b, with a harmonic mean of 28.3."]}, "run_times": {"this_property": ["r²SCAN single point with band energies, 11 runs (16 atoms, 120 k-points): from 27 s (bands at 50 k-points) to 2.9 min (bands at 320 k-points) on 16 vCPUs, summing to 13 min.", "BoltzTraP2, band interpolation and Boltzmann transport, 5 runs (16 atoms, 7 bands): from 3 s (50 irreducible k-points) to 20 s (1,725 irreducible k-points) on 4 vCPUs (AMD EPYC), summing to 37 s.", "Together these used 3.5 vCPU-hours."]}}